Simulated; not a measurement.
{"formula": "Ca4AsPO", "space_group": "I4mm", "property": "point defect", "of": {"defect": "C on As's site"}, "method": {"name": "DD-RSH-CAM supercell at one k-point, with the atoms held where r²SCAN left them after a search in PBEsol, and corrected for its size", "program": "VASP 6.6.1, with our DFT code for the band gap and the permittivities, and pydefect 0.10.1 for the correction", "known_error": "Four deep acceptors' levels were 0.4 to 1.2 eV deeper than measured."}, "notes": ["Charges from +3 to −1 were calculated, in a supercell of 49 atoms whose images lie 10.1 Å apart. There, at one mean-value k-point, away from Γ, VASP relaxed 15 defect structures with PBEsol, and then, with r²SCAN, the best at each charge that the defect held. A relaxation stops, often at its first step in the second functional, once it is predicted to gain under 4 meV more in the first or 8 meV in the second, and that gain is counted. One that runs out of steps may have up to 50 meV left. The size correction (after Kumagai and Oba) uses a static permittivity of 21 to 24 by axis.", "Each charge's spin was chosen at a k-point that splits degenerate levels, and in PBEsol unless another came close there, so a higher one may be the true one. Only the nearest neighbours are listed, so longer bonds may be left out.", "In our tests on nine oxides of Zn, Cd or main-group metals, DD-RSH-CAM's gap was always wider than the measured one, by 0.7 eV on average. So this gap may be too wide, and levels may lie nearer one edge or both than is given.", "The remaining notes are on the crystal's structure and ground state.", "The gap in r²SCAN is typically 20 to 30% too narrow, by our tests."], "caution": "Some of these results are doubtful; see the notes after them.", "structure": {"cell": {"a": 4.508, "c": 15.245}, "sites": [["Ca", "2a", 0, 0, 0], ["Ca", "2a", 0, 0, 0.3455], ["Ca", "4b", 0, 0.5, 0.1679], ["As", "2a", 0, 0, 0.8071], ["P", "2a", 0, 0, 0.5342], ["O", "2a", 0, 0, 0.164]], "relaxed_in": "r²SCAN", "starting_structure": "a calculated one from the Alexandria database"}, "values": {"host_band_gap_eV": 2.34, "stable_charges": [1, 0, -1], "transition_levels": [{"charges": "+1/0", "above_valence_band_eV": 0.65, "below_conduction_band_eV": 1.68}, {"charges": "0/-1", "above_valence_band_eV": 1.15, "below_conduction_band_eV": 1.18}]}, "ground_state": {"method": "r²SCAN", "program": "our DFT code", "energy_above_hull_meV_per_atom": 1, "magnetic_order": "none"}, "notes_on_the_results": {"notes": ["VASP then ran DD-RSH-CAM on three of the defect's structures and on the perfect cell, with the atoms held. Those are the states that were stable in r²SCAN or might become so, and the hybrid hasn't tested any other charge. The valence-band top is the perfect cell's highest level, moved by r²SCAN's step from its k-point to the true top, and the gap of 2.3 eV is DD-RSH-CAM's by our DFT code. DD-RSH-CAM's share of exact exchange falls from 100% at short range to 15% at long range, which is the inverse of the crystal's electronic permittivity, and is half way between at 0.4 Å.", "As the Fermi level rises through the gap, the defect's charge goes from +1 to 0, then −1. (+1/0) lies 0.65 eV above the valence-band top and 1.68 eV below the conduction-band bottom. (0/−1) lies 1.15 eV above the valence-band top and 1.18 eV below the conduction-band bottom.", "Counting from the valence-band top, the study from r²SCAN's energies, in HSE06's gap of 2.0 eV, has (+1/0) at 0.37 eV; (0/−1) at 0.92 eV. That puts (+1/0) 1.66 eV and (0/−1) 1.11 eV below HSE06's conduction-band bottom.", "At a charge of −1, it has 7 Ca at 2.50 to 3.38 Å, where As had 9 Ca at 2.94 to 3.24 Å (of which 2 Ca are now 3.48 to 3.50 Å away), and lies 0.3 Å off the site, and one Ca atom has moved 0.7 Å towards the defect's site. At a charge of 0, with one unpaired electron and 75% of the atoms' spin on one C, it has 6 Ca at 2.48 to 3.43 Å, where As had 9 Ca at 2.94 to 3.24 Å (of which 3 Ca are now 3.45 to 3.52 Å away). At a charge of +1, with two unpaired electrons and 77% of the atoms' spin on one C, it has 5 Ca at 2.67 to 2.88 Å, where As had 9 Ca at 2.94 to 3.24 Å (of which 4 Ca are now 3.45 to 3.59 Å away).", "At a charge of +1 at least one starting structure didn't settle, or rearranged the whole cell, and is left out."]}, "run_times": {"this_property": ["Our DFT code, r²SCAN DFPT permittivity and Born charges with their ground state (7 atoms, 100 k-points, 600-point k-mesh for the density and further k-points of its own for the field's response): 80 s on 4 vCPUs (AMD EPYC).", "Our DFT code, RPA@r²SCAN dielectric matrix at one q-point with its ground state (7 atoms, 9 k-points, 646 empty bands, 150 eV screening cutoff): 8 s on 16 vCPUs (AMD EPYC).", "Our DFT code, DD-RSH-CAM single point (7 atoms, 75 k-points): 36 s on 16 vCPUs (Intel Xeon).", "Our DFT code, DD-RSH-CAM's screened stand-in single point with band energies (7 atoms, 75 k-points, bands at 1 k-point): 17 s on 16 vCPUs (AMD EPYC).", "Our DFT code, r²SCAN single point (7 atoms, 75 k-points): 5 s on 4 vCPUs (Intel Xeon).", "Our DFT code, HSE06 single point with band energies (7 atoms, 75 k-points, bands at 1 k-point): 16 s on 16 vCPUs (AMD EPYC).", "Our DFT code, r²SCAN single point with band energies (7 atoms, 147 k-points, bands at 4 k-points): 6 s on 4 vCPUs (Intel Xeon).", "Our DFT code, r²SCAN DFPT Γ-point phonons, permittivity and Born charges with their ground state (7 atoms, 100 k-points, 600-point k-mesh for the density and further k-points of its own for the field's response): 45 s on 16 vCPUs (Intel Xeon).", "pydefect, finite-size charge corrections, 19 runs: 2 to 5 s each on 4 vCPUs, summing to 50 s.", "Its runs, timed or not, include those on the perfect crystal, and the semilocal search for the defect's structures."]}}